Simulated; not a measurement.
{"formula": "Ca2Nb2O7", "space_group": "C2/m", "property": "Bader charges", "method": {"name": "r²SCAN, with Bader's analysis of the density", "program": "our DFT code", "known_error": "In our tests on over 100 crystals, our DFT code's and VASP's mean charges of an element differed by 0.01 e in the median, and by about 0.3 e at most, in perchlorates, where our DFT code's match a calculation with all the electrons."}, "notes": ["Sites are numbered by element in the order of the structure's list, and are given only where an element's atoms differ by 0.05 e or more.", "A Bader charge is not an oxidation state: in a salt it's usually smaller, and in an alloy it also counts how the atoms share the space.", "Our own script averages the atoms' charges, and gives any maximum of the density on a bond between two like atoms of a non-metal or metalloid to those atoms.", "The remaining notes are on the crystal's structure and ground state.", "In a wide-gap oxide of Ti, V, Nb, Ta, Mo or W, the gap in r²SCAN is typically 0 to 15% below the measured edge of absorption, by our tests."], "values": {"mean_charges_e": {"Ca": 1.63, "Nb": 2.77, "O": -1.26}, "charges_of_unlike_sites_e": {"O1": -1.22, "O2": -1.32, "O3": -1.24}, "mean_basin_volumes_Å3": {"Ca": 12.3, "Nb": 10.8, "O": 18.5}}, "structure": {"cell": {"a": 6.793, "b": 9.64, "c": 5.471, "beta": 101.02}, "sites": [["Ca", "4g", 0, 0.312, 0], ["Nb", "4i", 0.2532, 0, 0.3938], ["O", "2c", 0, 0, 0.5], ["O", "4i", 0.4321, 0, 0.7093], ["O", "8j", 0.2298, 0.1592, 0.2078]], "relaxed_in": "r²SCAN", "starting_structure": "a calculated one from the Alexandria database"}, "ground_state": {"method": "r²SCAN", "program": "our DFT code", "energy_above_hull_meV_per_atom": 30, "magnetic_order": "none"}, "notes_on_the_results": {"notes": ["The remaining notes are on the crystal's structure and ground state.", "The crystal lies 30 meV per atom above another structure of this formula, in space group Pna2_1."]}, "run_times": {"this_property": ["Our DFT code, r²SCAN single point with Bader charges (11 atoms, 240 k-points): 23 s on 4 vCPUs (Intel Xeon)."]}}